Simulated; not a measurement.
{"formula": "MoBr2Cl3", "space_group": "P-1", "property": "relaxed structure and formation energy", "method": {"name": "r²SCAN+U+rVV10 (U = 2.7 eV on Mo)", "program": "dft", "known_error": "On oxides and halides with a U in our tests, it missed measured formation enthalpies by 0.03 eV per atom and volumes by 2% on average. Its competing phases and elements may have used any of our builds. Put on one zero, their energies agreed within 0.13 meV per atom in nine of ten, but about one magnetic run in fifty ended in another state."}, "notes": ["The hull is built from a list of measured and predicted phases of these elements, in the same method. Most of those were relaxed by a learned potential and then loosely by DFT, which in a few left the potential's cell as it was.", "The energies of the metals with a U, and of O₂, F₂ and Cl₂, each have a shift that is fitted to measured formation enthalpies.", "A label such as Br1 counts that element's sites, in the structure's order.", "The formation energy is relative to Mo's fitted energy, solid Br₂ and Cl₂'s fitted energy.", "Our list of phases has no other structure of this formula, so none was compared.", "r²SCAN+U+rVV10 can choose the wrong magnetic order, or give one to a crystal that really has none."], "caution": "Some of these results are doubtful; see the notes after them.", "structure": {"cell": {"a": 6.068, "b": 6.674, "c": 9.26, "alpha": 107.41, "beta": 91.1, "gamma": 114.83}, "sites": [["Mo", "2i", 0.0982, 0.2045, 0.2081], ["Br", "2i", 0.0794, 0.8123, 0.56], ["Br", "2i", 0.4525, 0.5762, 0.3359], ["Cl", "2i", 0.129, 0.6345, 0.8653], ["Cl", "2i", 0.2536, 0.1863, 0.9565], ["Cl", "2i", 0.2887, -0.017, 0.2336]], "relaxed_in": "r²SCAN+U+rVV10 (U = 2.7 eV on Mo)", "before_relaxation": {"source": "a calculated one from the Open Quantum Materials Database", "space_group": "P-1", "cell": {"a": 6.427, "b": 7, "c": 9.527, "alpha": 108.56, "beta": 91.13, "gamma": 115.42}, "sites": [["Mo", "2i", 0.1023, 0.2092, 0.2088], ["Br", "2i", 0.0717, 0.8107, 0.5696], ["Br", "2i", 0.444, 0.5703, 0.3313], ["Cl", "2i", 0.1132, 0.6367, 0.8611], ["Cl", "2i", 0.2311, 0.1724, 0.9565], ["Cl", "2i", 0.2896, 0.0047, 0.235]]}}, "values": {"formation_energy_eV_per_atom": -0.731, "energy_above_hull_meV_per_atom": 141, "band_gap_eV": 0.46, "gap_is_direct": false, "least_direct_gap_eV": 0.54, "density_g_per_cm3": 3.76, "volume_Å3_per_atom": 26.68, "magnetic_order": "ferromagnetic", "kind_of_order_is_decided_in_this_method": false, "net_moment_μB_per_formula_unit": 1.0, "dimensions_of_bonding": 0, "is_polar": false, "nearest_neighbours_Å": {"Mo–Cl": 2.27, "Mo–Br": 2.42}, "neighbours": {"Mo": "4 Cl at 2.27 to 2.55 Å and 2 Br at 2.42 and 2.43 Å [MoCl₄Br₂ octahedron, uneven bonds, angles 83 to 95°]", "Br1": "1 Mo at 2.43 Å", "Br2": "1 Mo at 2.42 Å", "Cl1": "1 Mo at 2.27 Å", "Cl2": "2 Mo at 2.52 and 2.55 Å (97° apart)", "Cl3": "1 Mo at 2.28 Å"}, "shortest_distances_of_other_pairs_Å": {"Mo–Mo": 3.81}, "lowest_mixture_of_other_formulas": [{"formula": "MoCl3", "space_group": "C2/m", "share_of_atoms": 0.667, "formation_energy_eV_per_atom": -1.308, "structure_is_from": "the Materials Project"}, {"formula": "Br2", "share_of_atoms": 0.333}], "energy_above_that_mixture_meV_per_atom": 141}, "notes_on_the_results": {"notes": ["DFT reaches this structure both by itself and after a learned potential has taken the relaxation's first steps. No distortion of lower symmetry was looked for, except any that an order of spins or orbitals brings, so the crystal may be unstable against one.", "Through its 2 Br and 4 Cl, Mo shares an edge with 1 Mo.", "The strongest bonds, judged by their lengths, form separate Mo₂Br₄Cl₆ groups, and the shortest contact between those is Br–Br at 3.48 Å.", "The magnetic order is undecided, since the lowest states are too close to rank with confidence.", "The gap depends on the order: in r²SCAN+U+rVV10 and on the same k-points, another state, with opposed spins and no net moment, has a gap that is 0.21 eV wider.", "Occupations of the d shells' natural orbitals, out of 1 for each spin, with U = 2.7 eV on Mo: Mo, majority 0.98, 0.49 × 2, 0.46, 0.45 and minority 0.44, 0.43, 0.28 × 2, 0.20.", "The electrons with a U may settle in several states, and this is the lowest that a search found in this cell.", "The band gap is indirect, from a point near k = (0.22, 0.28, 0.04) to the zone-boundary point k = (0.5, −0.5, 0.5). Both edges of the gap belong to the majority spin. The least direct gap within one spin lies at a point near k = (0.19, 0.2, 0.12). Here k is in the reciprocal axes of the conventional cell.", "A U works against bonds between atoms of Mo or W, and favours moments in their place. In our tests the U stretched the Mo–Mo pairs of four halides 0.6 to 0.7 Å beyond their measured lengths, which r²SCAN alone missed by 0.2 to 0.3. It stretched two other crystals' by 0.2, and left several as they were. In this crystal, atoms of Mo or W have moments, and their polyhedra share edges or faces. Not all such neighbours really bond. But if these do, their moments, their couplings and the gap may be false, and a form with shorter bonds may be more stable.", "The gap in r²SCAN+U+rVV10 may be too narrow, but a U on Mo or W can also open a gap in a crystal that is really a metal."]}, "run_times": {"relaxation_and_ground_state": ["The learned potential PET-MAD, first guess at the structure, which DFT may not use (12 atoms): 16 s on 4 vCPUs (AMD EPYC).", "r²SCAN+U+rVV10 single point, 3 runs (12 atoms, spin-polarised): from 10 s (32 k-points) to 26 s (144 k-points) on 16 vCPUs (AMD EPYC), summing to 47 s.", "r²SCAN+U+rVV10 single point, 9 runs (12 atoms, spin-polarised): from 8 s (18 k-points, light settings) to 38 s (144 k-points) on 4 vCPUs, summing to 3.4 min.", "r²SCAN+U+rVV10 search for the lowest filling of the orbitals, 3 runs (12 atoms, spin-polarised, light settings): from 11 s (12 k-points) to 3.5 min (8 k-points) on 4 vCPUs, summing to 6.2 min.", "r²SCAN+U+rVV10 relaxation, 4 runs (12 atoms, spin-polarised): from 10 s (32 k-points, 2 steps) to 28 s (144 k-points, 2 steps) on 16 vCPUs (AMD EPYC), summing to 86 s.", "r²SCAN+U+rVV10 relaxation (12 atoms, 32 k-points, spin-polarised, 6 steps): 28 s on 4 vCPUs (AMD EPYC 9R45).", "r²SCAN+U+rVV10 single point, 24 runs (light settings): from 6 s (12 atoms, 75 k-points) to 74 s (24 atoms, 40 k-points, spin-polarised) on 16 vCPUs (Intel Xeon), summing to 9.3 min.", "r²SCAN+U+rVV10 relaxation (24 atoms, 72 k-points, spin-polarised, 5 steps): 66 s on 16 vCPUs (Intel Xeon).", "r²SCAN+U+rVV10 single point with band energies, 3 runs (12 atoms, 144 k-points, spin-polarised): from 14 s (bands at 30 k-points) to 43 s (bands at 229 k-points) on 16 vCPUs (AMD EPYC), summing to 83 s.", "Together these used 4.4 vCPU-hours."]}}